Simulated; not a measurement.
{"formula": "Li2Ni5O10", "space_group": "C2/m", "property": "a calculation that gave no result", "of": {"calculation": "magnetocrystalline anisotropy", "settings": {"functional": "r2SCAN", "self-consistent": false}}, "method": {"name": "magnetocrystalline anisotropy, for the crystal as relaxed in r²SCAN+U (U = 2.4 eV on Ni)", "program": "dft"}, "notes": ["The remaining notes are on the crystal's structure and ground state.", "In our tests on oxides, the gap in r²SCAN with a U missed measured ones by 0.5 eV on average, and was about as often too wide as too narrow.", "r²SCAN+U can choose the wrong magnetic order, or give one to a crystal that really has none."], "caution": "The crystal's structure or ground state is in some doubt; see the notes after the results.", "structure": {"cell": {"a": 4.94, "b": 13.832, "c": 5.14, "beta": 108.39}, "sites": [["Li", "4g", 0, 0.1136, 0], ["Ni", "2c", 0, 0, 0.5], ["Ni", "4h", 0, 0.1999, 0.5], ["Ni", "4h", 0, 0.4004, 0.5], ["O", "4i", 0.2588, 0, 0.3057], ["O", "8j", 0.2035, 0.1011, 0.7111], ["O", "8j", 0.2371, 0.3012, 0.6943]], "relaxed_in": "r²SCAN+U (U = 2.4 eV on Ni)", "starting_structure": "a calculated one from the Alexandria database"}, "ground_state": {"method": "r²SCAN+U", "program": "dft", "energy_above_hull_meV_per_atom": 53, "magnetic_order": "ferromagnetic", "kind_of_order_is_decided_in_this_method": false}, "notes_on_the_results": {"notes": ["The anisotropy is not settled, since second variation couldn't be solved, and self-consistent runs alone aren't made for an order of so low a symmetry. The finest k-mesh has 108 points, with a smearing of 0.05 eV.", "The remaining notes are on the crystal's structure and ground state.", "Learned potentials relaxed some other structures of this formula and put them higher, and DFT didn't calculate them, so one may still be lower.", "The magnetic order is undecided, since the lowest states are too close to rank with confidence."]}, "run_times": {"this_calculation": ["r²SCAN single point with force-theorem magnetic anisotropy, stopped by an error (17 atoms, 108 k-points, spin-polarised): 21 s on 16 vCPUs (AMD EPYC).", "r²SCAN single point (17 atoms, 108 k-points, spin-polarised): 26 s on 16 vCPUs (Intel Xeon).", "pymatgen, Ewald sums of magnetic dipoles: 1 s on 4 vCPUs (Intel Xeon).", "Together these used 13 vCPU-minutes."]}}